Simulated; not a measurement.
{"material": "amorphous Ta₂O₅", "defect": "Nb in place of Ta", "method": "These results are calculated by density functional theory, in the hybrid HSE06 unless a key names another functional. The film is modelled by 6 periodic cells, with no surface, which were chosen from 8 for a low energy and a wide gap. First the learned potential PET-MAD-S 1.6 quenched them from the melt at about 70 K/ps, with springs to keep hot anions from pairing. r²SCAN then aged each by keeping whichever of over 100 local disturbances lowered it, and r²SCAN+rVV10 relaxed it to zero stress. Plain r²SCAN then relaxed its atoms once more. Each site is a random Ta atom of a cell. The film only relaxes about the defect, and isn't melted or annealed with it, so an impurity that was there during growth may be bonded otherwise. Our plane-wave PAW DFT code relaxed each charge at fixed volume and spin, first in r²SCAN (500 eV) from distorted starts and from the neighbouring charges' structures, and then in HSE06 (450 eV) from the best of those, at Γ. Spin–orbit coupling and zero-point motion are left out. Charged cells have Kumagai and Oba's correction, and vertical levels that of Gake et al., both in our own code, with the film's dielectric constants from perturbation theory in r²SCAN, at Γ in one to three of its cells. A carrier that is trapped away from the defect gets a point charge of its own, even in a neutral cell. With a distant carrier the correction is rough, and can be off by more than the error stated below.", "known_error": "In our tests, mostly on vacancies, H and main-group guests in oxides and nitrides, a site's thermodynamic level in HSE06 moved by 0.05 eV in VASP at the same structures (root mean square), by 0.2 in a cell four times as large, and by 0.2 with 60% more starts, which moved a mean of six sites by 0.1. Most hardly moved, and a few by 1 eV or more. Those starts moved HSE06's vertical levels by 0.4 eV, and formation energies in both HSE06 and r²SCAN by 0.2, apart from two sites in Si₃N₄. Where we compared them, HSE06's gaps of such cells lay from about 1.5 eV under measured ones (SiO₂ and AlN) to about 1 over (Nb₂O₅), so whether a level near an edge is in a real film's gap isn't settled.", "check_against_measurements": "In HSE06, eleven vertical levels in amorphous oxides were 0.9 eV from measured absorption, photoemission and detrapping energies (root mean square), which misses our bar of 0.6, though an absorption also has the attraction that these leave out. The error in a change was 1.2 eV, against 2.1 for predicting none. HSE06's thermodynamic levels in two silicate glasses failed against redox potentials in melts: under 80% of pairs were in order, and changes were worse than predicting none. A melt compensates each charge and these cells don't, and the errors follow the defect's charge, by about 1 eV for each unit.", "definitions": "A level is the Fermi level at which two relaxed charges are equal in energy, whatever barrier lies between them. A vertical level keeps the atoms of its first charge, and has no attraction between electron and hole. Each method's edges are its own highest filled and lowest empty levels of the same cell with nothing added. They can be tail states, and they and the film's own traps can lie on the miscoordinated atoms that a fast quench leaves. U is the level at which a charge gains an electron less that at which it loses one. It is given only at sites where every carrier is on or beside the defect, and the spin on the Nb changes in both steps with no bond between anions made or broken, so its mean needn't be the difference of the mean levels. A carrier counts as spread if under about half of it lies in a sphere of 15 atoms' volume. So small a cell can't hold a shallow, hydrogen-like state. A state with no unpaired electron is spin-restricted. Each method has its own state of each charge, which is the lowest that it found, except that one with a spread carrier has to be 0.7 eV lower to count, and one with a carrier trapped elsewhere 0.5 eV. Charges that weren't tried can be lower, as the film itself can trap further carriers. A bond is any contact within 0.45 Å of the covalent radii's sum that no third atom bridges at over 80°. But two cations, or two anions, that have two N or O neighbours in common count as bonded only if they share a filled orbital near the gap. Formation energies have the Fermi level at the method's own valence edge, and exchange atoms with bcc Nb and bcc Ta. They leave out what the glass itself gained, where undoing the defect shows a gain. If the Nb held all the change, its formal valence would be the charge plus 5.", "charges_tried": ["+1", "0", "−1", "−2"], "sites": 6, "levels": [{"charges": "+1/0", "above_valence_edge_in_hse06_ev": {"mean": 0.76, "standard_deviation": 0.16, "sites": 6}, "below_conduction_edge_in_hse06_ev": {"mean": 4.13, "standard_deviation": 0.16, "sites": 6}, "above_valence_edge_by_site_in_hse06_ev": [1.0, 0.5, 0.72, 0.82, 0.75, 0.76], "above_valence_edge_in_r2scan_ev": {"mean": 0.07, "standard_deviation": 0.16, "sites": 6}, "notes_on_hse06": ["At all 6 sites the spin changes on the atoms beside the Nb, and hardly on the Nb itself."]}, {"charges": "0/−1", "above_valence_edge_in_hse06_ev": {"mean": 4.17, "standard_deviation": 0.15, "sites": 6}, "below_conduction_edge_in_hse06_ev": {"mean": 0.72, "standard_deviation": 0.11, "sites": 6}, "above_valence_edge_by_site_in_hse06_ev": [3.98, 4.14, 4.12, 4.36, 4.34, 4.07], "above_valence_edge_in_r2scan_ev": {"mean": 3.44, "standard_deviation": 0.13, "sites": 6}}, {"charges": "−1/−2", "above_valence_edge_in_hse06_ev": {"mean": 4.88, "standard_deviation": 0.25, "sites": 6}, "below_conduction_edge_in_hse06_ev": {"mean": 0.0, "standard_deviation": 0.27, "sites": 6}, "above_valence_edge_by_site_in_hse06_ev": [4.88, 4.58, 5.15, 4.88, 4.64, 5.17], "above_valence_edge_in_r2scan_ev": {"mean": 3.89, "standard_deviation": 0.16, "sites": 6}, "notes_on_hse06": ["At 3 of the 6 sites it lies above the conduction edge, so charge −2 is at best metastable."]}], "vertical_levels": [{"from_charge": "+1", "to_charge": "0", "above_valence_edge_in_hse06_ev": {"mean": 2.65, "standard_deviation": 0.11, "sites": 6}, "below_conduction_edge_in_hse06_ev": {"mean": 2.24, "standard_deviation": 0.12, "sites": 6}, "above_valence_edge_by_site_in_hse06_ev": [2.82, 2.58, 2.61, 2.74, 2.51, 2.64]}, {"from_charge": "0", "to_charge": "−1", "above_valence_edge_in_hse06_ev": {"mean": 4.97, "standard_deviation": 0.14, "sites": 5}, "below_conduction_edge_in_hse06_ev": {"mean": -0.08, "standard_deviation": 0.05, "sites": 5}, "above_valence_edge_by_site_in_hse06_ev": [4.93, 4.97, 4.83, 5.19, null, 4.9], "notes_on_hse06": ["At 5 of the 6 sites it lies within the conduction band.", "At 1 of the 6 sites there is no value, as a carrier lay away from the defect, the orbital nearest the gap wasn't the defect's, the changed state wasn't found on it, or a calculation failed. The mean leaves such sites out."]}, {"from_charge": "−1", "to_charge": "0", "above_valence_edge_in_hse06_ev": {"mean": 3.17, "standard_deviation": 0.15, "sites": 6}, "below_conduction_edge_in_hse06_ev": {"mean": 1.72, "standard_deviation": 0.13, "sites": 6}, "above_valence_edge_by_site_in_hse06_ev": [2.94, 3.13, 3.25, 3.35, 3.26, 3.08]}, {"from_charge": "−2", "to_charge": "−1", "above_valence_edge_in_hse06_ev": {"mean": 3.98, "standard_deviation": 0.74, "sites": 6}, "below_conduction_edge_in_hse06_ev": {"mean": 0.91, "standard_deviation": 0.77, "sites": 6}, "above_valence_edge_by_site_in_hse06_ev": [4.07, 2.87, 4.82, 3.71, 3.64, 4.77], "notes_on_hse06": ["At 1 of the 6 sites it lies within the conduction band."]}], "u_by_charge_in_hse06_ev": {"−1": {"mean": 0.72, "standard_deviation": 0.33, "sites": 6}}, "states_in_hse06": [{"charge": "+1", "sites_by_where_its_carriers_lie": {"on or beside the defect": 6}, "sites_where_it_is_the_lowest_of_the_charges_tried_somewhere_in_the_gap": 6, "sites_by_unpaired_electrons": {"1": 6}, "sites_by_element_with_most_spin": {"O": 6}, "spin_on_the_added_Nb_where_the_state_has_unpaired_electrons": {"mean": -0.02, "standard_deviation": 0.01, "sites": 6}, "bonds_of_the_added_Nb": {"O": {"mean_number": 6.2, "mean_length_angstrom": 2.01}}, "formation_energy_in_r2scan_ev": {"mean": 0.58, "standard_deviation": 0.18, "sites": 6}}, {"charge": "0", "sites_where_it_is_the_lowest_of_the_charges_tried_somewhere_in_the_gap": 6, "sites_by_unpaired_electrons": {"0": 6}, "bonds_of_the_added_Nb": {"O": {"mean_number": 6.2, "mean_length_angstrom": 2.01}}, "formation_energy_in_r2scan_ev": {"mean": 0.65, "standard_deviation": 0.04, "sites": 6}}, {"charge": "−1", "sites_by_where_its_carriers_lie": {"on or beside the defect": 6}, "sites_where_it_is_the_lowest_of_the_charges_tried_somewhere_in_the_gap": 6, "sites_by_unpaired_electrons": {"1": 6}, "sites_by_element_with_most_spin": {"Nb": 6}, "spin_on_the_added_Nb_where_the_state_has_unpaired_electrons": {"mean": 0.69, "standard_deviation": 0.04, "sites": 6}, "bonds_of_the_added_Nb": {"O": {"mean_number": 6.3, "mean_length_angstrom": 2.09}}, "formation_energy_in_r2scan_ev": {"mean": 4.1, "standard_deviation": 0.12, "sites": 6}}, {"charge": "−2", "sites_by_where_its_carriers_lie": {"on or beside the defect": 6}, "sites_where_it_is_the_lowest_of_the_charges_tried_somewhere_in_the_gap": 3, "sites_by_unpaired_electrons": {"0": 5, "2": 1}, "sites_by_element_with_most_spin": {"Nb": 1}, "spin_on_the_added_Nb_where_the_state_has_unpaired_electrons": {"mean": 1.35, "sites": 1}, "bonds_of_the_added_Nb": {"O": {"mean_number": 6.3, "mean_length_angstrom": 2.11}, "Ta": {"mean_number": 0.2, "mean_length_angstrom": 2.65}}, "formation_energy_in_r2scan_ev": {"mean": 7.99, "standard_deviation": 0.23, "sites": 6}}], "film": {"cells": 6, "atoms_in_a_cell": {"O": 75, "Ta": 30}, "atoms_of_all_its_cells_by_number_of_bonds_in_r2scan": {"O": {"2": 305, "3": 144, "4": 1}, "Ta": {"4": 2, "5": 50, "6": 109, "7": 18, "8": 1}}, "density_in_r2scan_rvv10_g_per_cm3": 7.66, "static_dielectric_constant_in_r2scan": 22.49, "electronic_dielectric_constant_in_r2scan": 4.44, "gap_in_hse06_ev": 4.88, "gap_in_r2scan_ev": 3.78, "cells_found_to_trap_one_hole_stably_with_nothing_added_in_hse06": "6 of 6", "level_of_that_hole_above_valence_edge_in_hse06_ev": {"mean": 1.01, "standard_deviation": 0.08, "sites": 6}, "cells_found_to_trap_one_electron_stably_with_nothing_added_in_hse06": "6 of 6", "level_of_that_electron_above_valence_edge_in_hse06_ev": {"mean": 4.6, "standard_deviation": 0.14, "sites": 6}}, "run_times": ["a batch of r²SCAN relaxations in our DFT code, 78 runs (105 atoms): 13 to 564 s each on 16 vCPUs (AMD EPYC, Intel Xeon).", "a batch of HSE06 relaxations in our DFT code, 37 runs (105 atoms): 36 to 1,529 s each on 16 vCPUs (AMD EPYC).", "a batch of HSE06 single points in our DFT code, 6 runs (105 atoms): 131 to 320 s each on 16 vCPUs (AMD EPYC)."]}